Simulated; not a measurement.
{"formula": "CrMoSe4", "space_group": "P-6m2", "property": "phonon spectrum", "method": {"name": "harmonic phonons by finite displacements in r²SCAN+rVV10", "program": "The DFT code for the forces and phonopy 4.13 for the dynamical matrices, with our own scripts for the force constants, their interpolation and the sums", "known_error": "In our tests on crystals that r²SCAN makes magnetic metals, the highest optical frequency at Γ, without any longitudinal shift, was typically 4% from the measured one and at worst 19% (12 crystals), but it gave a stable ferromagnet (hcp Co) a large imaginary mode in two programs. Those tests had phonopy's usual interpolation, and not this one, which hasn't been tested against measurement. It's least sure for the softest sound waves, which it can make too stiff or too soft, and so for the displacements, above all in layers, chains or molecules."}, "notes": ["The force constants are from frozen waves at 8 distinct wavevectors, on a superlattice that is at least 6 Å across. The softest waves were calculated again with more k-points.", "In its magnetic state the force constants repeat in a cell 2 times the primitive one, in which modes are counted.", "The electrons are smeared by 0.15 eV, which weakens any anomaly that comes from the Fermi surface.", "The modes are counted in a larger cell than the crystal's primitive one, and each wave holds several of the crystal's own. So Γ, the zone's boundary and a wave that doubles the cell are here the larger cell's, and no frequency counts as the crystal's value at one of those.", "The sums over the modes are given whether or not the crystal survives to each temperature, and leave out anharmonicity, thermal expansion, the electrons' part and the spins' part.", "The k-points can move a metal's low modes far: in our tests a denser mesh raised one by half in one metal, and made a large imaginary one real in another.", "An instability that the Fermi surface causes between the calculated wavevectors could be missed, as could a weak one to a uniform strain.", "The Debye temperature is that of a Debye spectrum with the same mean frequency, and can lie far from the usual one, which rests on the sound waves.", "Wavevectors q are in the reciprocal axes of the conventional cell.", "The remaining notes are on the crystal's structure and ground state.", "r²SCAN+rVV10 can give a metal moments that are too large, or that the real one lacks, and can choose the wrong order."], "caution": "Some of these results are doubtful; see the notes after them.", "structure": {"cell": {"a": 3.309, "c": 13.032}, "sites": [["Cr", "1a", 0, 0, 0], ["Mo", "1b", 0, 0, 0.5], ["Se", "2h", "1/3", "2/3", 0.1202], ["Se", "2i", "2/3", "1/3", 0.373]], "relaxed_in": "r²SCAN+rVV10", "starting_structure": "a calculated one, made by putting other elements into a structure from the Materials Project or the Crystallography Open Database and relaxing it with the learned potential PET-OMat"}, "values": {"has_imaginary_modes": false, "highest_frequency_cm-1": 351, "dispersion_in_the_larger_cell_cm-1": {"(ζ, 0, 0)": {"ζ = 0": [0, 0, 0, 19, 20, 40, 108, 112, 120, 134, 135, 136, 137, 150, 163, 168, 168, 175, 180, 185, 199, 205, 223, 245, 273, 279, 282, 284, 285, 287, 288, 294, 296, 310, 333, 351], "ζ = 1/8*": [26, 39, 42, 48, 68, 75, 99, 100, 105, 115, 138, 139, 145, 149, 160, 171, 175, 179, 181, 183, 196, 209, 220, 238, 277, 282, 285, 286, 287, 291, 294, 295, 304, 304, 329, 343], "ζ = 1/4": [60, 60, 72, 72, 76, 76, 83, 83, 118, 118, 132, 132, 144, 144, 164, 164, 177, 177, 188, 188, 201, 201, 224, 224, 285, 285, 286, 286, 293, 293, 294, 294, 315, 315, 325, 325]}, "(ζ, ζ, 0)": {"ζ = 0": [0, 0, 0, 19, 20, 40, 108, 112, 120, 134, 135, 136, 137, 150, 163, 168, 168, 175, 180, 185, 199, 205, 223, 245, 273, 279, 282, 284, 285, 287, 288, 294, 296, 310, 333, 351], "ζ = 1/3*": [78, 82, 84, 100, 112, 125, 129, 134, 135, 140, 142, 145, 166, 167, 168, 168, 171, 184, 184, 195, 204, 205, 207, 215, 269, 275, 278, 283, 284, 288, 290, 290, 296, 301, 304, 315], "ζ = 1/2": [107, 107, 111, 111, 124, 124, 136, 136, 143, 143, 146, 146, 162, 162, 175, 175, 182, 182, 185, 185, 205, 205, 223, 223, 277, 277, 279, 279, 282, 282, 294, 294, 295, 295, 300, 300]}, "(0, 0, ζ)": {"ζ = 0": [0, 0, 0, 19, 20, 40, 108, 112, 120, 134, 135, 136, 137, 150, 163, 168, 168, 175, 180, 185, 199, 205, 223, 245, 273, 279, 282, 284, 285, 287, 288, 294, 296, 310, 333, 351], "ζ = 1/4*": [7, 8, 14, 18, 18, 36, 109, 111, 120, 134, 134, 135, 139, 150, 163, 168, 168, 175, 179, 185, 199, 205, 223, 245, 273, 279, 282, 284, 285, 287, 288, 294, 296, 310, 333, 350], "ζ = 1/2": [13, 13, 14, 15, 25, 29, 110, 110, 121, 133, 134, 135, 140, 150, 163, 168, 168, 175, 179, 185, 199, 205, 223, 245, 273, 279, 282, 284, 285, 287, 288, 294, 296, 310, 333, 349]}}, "density_of_states": {"bin_width_cm-1": 20, "percent_of_modes": [0, 1, 2, 3, 5, 8, 10, 9, 11, 8, 8, 2, 0, 6, 20, 5, 2, 0]}, "mean_frequency_cm-1": 195, "mean_frequency_by_element_cm-1": {"Cr": 247, "Mo": 232, "Se": 173}, "debye_temperature_of_the_mean_frequency_K": 374, "widest_gap_cm-1": 20, "branch_groups": [{"branches": 24, "range_cm-1": [0, 245], "kinetic_energy_percent": {"Se": 85}}, {"branches": 12, "range_cm-1": [265, 351], "kinetic_energy_percent": {"Cr": 38, "Mo": 32, "Se": 30}}], "zero_point_energy_meV_per_atom": 36.3, "vibrational_free_energy_meV_per_atom": {"50 K": 36, "100 K": 33, "200 K": 17, "298 K": -10, "600 K": -133, "1000 K": -355}, "vibrational_entropy_J_per_K_mol_atoms": {"50 K": 2.5, "100 K": 9.1, "200 K": 21.3, "298 K": 30.1, "600 K": 46.8, "1000 K": 59.4}, "isochoric_heat_capacity_J_per_K_mol_atoms": {"50 K": 5.4, "100 K": 13.8, "200 K": 20.9, "298 K": 23.0, "600 K": 24.4, "1000 K": 24.8}, "isochoric_specific_heat_at_298_K_J_per_g_K": 0.297, "mean_on_site_force_constant_N_per_m": {"Cr": 206, "Mo": 349, "Se": 160}, "rms_displacement_along_one_axis_at_298_K_Å": {"Cr": 0.087, "Mo": 0.073, "Se": 0.086}, "rms_displacement_along_one_axis_at_0_K_Å": {"Cr": 0.042, "Mo": 0.032, "Se": 0.039}, "rms_displacement_by_axis_at_298_K_Å": {"Cr": {"c": 0.099, "perpendicular to c": 0.08}, "Mo": {"c": 0.086, "perpendicular to c": 0.065}, "Se": {"c": 0.093, "perpendicular to c": 0.083}}}, "ground_state": {"method": "r²SCAN+rVV10", "program": "dft", "energy_above_hull_meV_per_atom": 79, "magnetic_order": "antiferromagnetic"}, "notes_on_the_results": {"notes": ["For the interpolation, each force constant is shared among its pair's periodic images, with weights that fall as the seventh power of their distance, and the shares are then adjusted to meet Born and Huang's conditions of rotational invariance and zero stress. That leaves the modes at the superlattice's own wavevectors as they were calculated.", "At Γ the optical modes are at 19, 20, 40, 108, 112, 120, 134, 135, 136, 137, 150, 163, 168, 168, 175, 180, 185, 199, 205, 223, 245, 273, 279, 282, 284, 285, 287, 288, 294, 296, 310, 333 and 351 cm⁻¹.", "On the zone's boundary, where a wave doubles the cell, the lowest mode at each point is 13 cm⁻¹ at q = (0, 0, 1/2), 60 cm⁻¹ at q = (1/4, 0, 0), 62 cm⁻¹ at q = (1/4, 0, 1/2), 102 cm⁻¹ at q = (1/4, 1/4, 0), 102 cm⁻¹ at q = (1/4, 1/4, 1/2), 107 cm⁻¹ at q = (1/2, 0, 0) and 109 cm⁻¹ at q = (1/2, 0, 1/2). The softest has 62% of its kinetic energy on Se and 38% on Mo, and moves the atoms mostly perpendicular to c.", "The displacements are rough, since they rest on long waves that slide layers, chains or molecules past one another.", "It's calculated as a metal, without LO–TO splitting, so if the real crystal has a gap, the top of each band of modes may be too low.", "The forces are those of its calculated antiferromagnetic order at 0 K.", "The dispersion's lines are in the reciprocal axes of the conventional cell, and run from Γ up to the wave that doubles the cell in which modes are counted, so each point also has the modes that are folded onto it. A point with * is interpolated, which is least sure for the lowest branches, and can make a real mode imaginary, or an imaginary one real. On a superlattice under 10 Å across, a low mode with * can be off by half or more, as one was in our test of HfVGe. The moments make some equivalent directions unlike. Each line is only one of those, and its indices don't say which.", "The remaining notes are on the crystal's structure and ground state.", "The crystal's relaxation moved far from the starting structure.", "The crystal's relaxation began in space group Amm2 with 6 atoms in the primitive cell, and ended within 0.03 Å of the higher symmetry of space group P-6m2.", "The ground state's bands, in r²SCAN+rVV10, touch or overlap only slightly, and that functional can close a real gap."]}, "run_times": {"this_property": ["r²SCAN+rVV10 single point, 98 runs (spin-polarised): from 51 s (24 atoms, 120 k-points) to 10 min (48 atoms, 160 k-points) on 16 vCPUs (AMD EPYC), summing to 6.9 h.", "phonopy, phonon spectrum and thermal properties from given force constants (12 atoms): 2 s on 4 vCPUs (Intel Xeon).", "phonopy, phonon spectrum and thermal properties from given force constants (12 atoms): 1 s on 1 vCPU (Intel Xeon).", "phonopy, phonon density of states from given force constants (12 atoms): 1 s on 1 vCPU (Intel Xeon).", "phonopy, phonon dispersion from given force constants (12 atoms): 1 s on 1 vCPU (Intel Xeon).", "Together these used 110 vCPU-hours."]}}